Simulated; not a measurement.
{"formula": "RbLiPbCl4", "space_group": "P2_1/m", "property": "refractive index and optical absorption", "method": {"name": "r²SCAN+rVV10 by independent particles, moved to HSE06's gap, without excitons, local fields, phonons or spin–orbit coupling", "program": "dft", "known_error": "In our tests on 54 crystals with direct gaps over 1.2 eV, it missed the refractive index measured below the gap by 3% on average, while Abbe numbers were about a quarter too high, and absorption near the edge was often only half the measured."}, "notes": ["If p, d or f levels of Pb form a band edge, spin–orbit coupling mixes them, which can brighten a weak or forbidden transition, though not one that parity forbids, and can shrink the spread between polarisations.", "The onsets share the error of HSE06's gap. In our tests on ten halides of Tl or Pb, HSE06 without spin–orbit coupling missed the measured gap by 0.3 eV on average, either way.", "If this is a halide perovskite, its gap with the coupling is far too narrow: in our tests by 0.5 eV with germanium, and in static cubic cells by 1.1 to 2.1 with tin and 1.5 with lead.", "Coordinates of k are in the reciprocal axes of the conventional cell.", "The remaining notes are on the crystal's structure and ground state.", "Without spin–orbit coupling, the gap in r²SCAN+rVV10 of a halide of Tl or Pb is typically about 10% too narrow.", "With spin–orbit coupling a gap in r²SCAN+rVV10 is usually too narrow, so it needn't be nearer the real one than the gap without."], "caution": "Some of these results are doubtful; see the notes after them.", "values": {"refractive_index_at_long_wavelengths": 1.83, "electronic_permittivity": 3.36, "refractive_index_at_589_nm": 1.88, "refractive_index_at_589_nm_by_polarisation": {"along b": 1.84, "nearly perpendicular to the bc plane": 1.88, "at 9° from c": 1.91}, "birefringence_at_long_wavelengths": 0.066, "birefringence_at_589_nm": 0.07, "abbe_number": 27, "onset_of_direct_absorption_at_1_per_μm_eV": 5.06, "onset_above_band_gap_eV": 0.09, "onset_of_direct_absorption_at_10_per_μm_eV": 5.18, "direct_absorption_at_589_nm_per_μm": 0, "efficiency_of_an_ideal_solar_cell_0.5_μm_thick_by_direct_absorption_percent": 0.0}, "structure": {"cell": {"a": 6.638, "b": 6.803, "c": 8.874, "beta": 109.5}, "sites": [["Rb", "2e", 0.2357, 0.25, 0.4353], ["Li", "2e", 0.7185, 0.25, 0.8116], ["Pb", "2e", 0.2724, 0.25, 0.9461], ["Cl", "2e", 0.9186, 0.25, 0.6472], ["Cl", "2e", 0.9268, 0.25, 0.0752], ["Cl", "4f", 0.48, 0.5052, 0.7736]], "relaxed_in": "r²SCAN+rVV10", "starting_structure": "a calculated one from the Alexandria database"}, "ground_state": {"method": "r²SCAN+rVV10", "program": "dft", "energy_above_hull_meV_per_atom": 37, "magnetic_order": "none"}, "notes_on_the_results": {"notes": ["Every transition is moved up by 0.61 eV, which makes the least direct gap 5.06 eV, as in HSE06. The band gap in HSE06 is 4.98 eV, and without phonons nothing is absorbed between the two.", "The transition across r²SCAN+rVV10's least direct gap, at a point near k = (0.5, 0.34, 0), is weak: its Kane energy 2|p|²/m is 0.20 eV, as a mean over polarisations. The first transition at that point whose mean Kane energy is 1 eV or more lies 0.77 eV higher.", "Some polarisation reaches 1 per μm at 5.06 eV, and at 5.42 eV all of them do, a spread of 0.35 eV. The first polarisation lies along b and the last at 39° from c, 90° apart.", "Up to 12 eV, the mean ε₂, smoothed by 0.1 eV, has peaks of 6.6 at 6.1 eV and 5.6 at 6.9 eV.", "Spin–orbit coupling, which is left out, narrows the least direct gap by 0.63 eV, and may move the onsets by as much."]}, "run_times": {"this_property": ["HSE06 single point with band energies (14 atoms, 18 k-points, bands at 11 k-points): 22 s on 16 vCPUs (Intel Xeon).", "r²SCAN+rVV10 single point with independent-particle optics (14 atoms, 48 k-points, 24-point k-mesh for the optics, 122 bands, k·p interpolation between the k-points): 33 s on 4 vCPUs (AMD EPYC).", "r²SCAN+rVV10 single point with independent-particle optics (14 atoms, 48 k-points, 1 k-point for the optics, 34 empty bands): 17 s on 4 vCPUs (AMD EPYC).", "Together these used 9.2 vCPU-minutes."]}}